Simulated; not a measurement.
{"formula": "Y4Ag", "space_group": "I4/mmm", "property": "a calculation that gave no result", "of": {"calculation": "magnetocrystalline anisotropy", "settings": {"functional": "r2SCAN", "self-consistent": false}}, "method": {"name": "magnetocrystalline anisotropy, for the crystal as relaxed in r²SCAN", "program": "dft"}, "caution": "The crystal's structure or ground state is in some doubt; see the notes after the results.", "structure": {"cell": {"a": 3.618, "c": 22.68}, "sites": [["Y", "4e", 0, 0, 0.194], ["Y", "4e", 0, 0, 0.4195], ["Ag", "2a", 0, 0, 0]], "relaxed_in": "r²SCAN", "starting_structure": "a calculated one from the Alexandria database"}, "ground_state": {"method": "r²SCAN", "program": "dft", "energy_above_hull_meV_per_atom": 42, "magnetic_order": "antiferromagnetic"}, "notes_on_the_results": {"notes": ["The anisotropy is not settled, since the spins' response to spin–orbit coupling could not be solved.", "The remaining notes are on the crystal's structure and ground state.", "DFT often gives a metal weak moments that the real one lacks, so this one's may not be real."]}, "run_times": {"this_calculation": ["r²SCAN single point with force-theorem magnetic anisotropy, stopped by an error, 2 runs (10 atoms, 200 k-points, spin-polarised): 86 s to 4.2 min each on 16 vCPUs (Intel Xeon)."]}}